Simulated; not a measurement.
{"formula": "CrCo5", "space_group": "C2/m", "property": "electric field gradients and quadrupole couplings", "method": {"name": "r²SCAN", "program": "dft", "known_error": "In our tests on 74 crystals, none a known magnet or with a U, 83 quadrupole couplings lay typically 10% from the measured ones, but small ones can be far off, and in four salts with nearly degenerate d orbitals Fe's Mössbauer splittings were mostly 1.6 to 3 times too large."}, "notes": ["The gradients are for atoms at rest. Vzz is the tensor's principal value of largest size. A coupling is the size of eQVzz/h, for the isotope's tabulated quadrupole moment Q (Stone, IAEA, INDC(NDS)-0833, 2021). A site's number counts its element's sites in the structure's order.", "The gradients are those of the magnetic state, whose order, uneven filling of the orbitals or slight distortion can give a site a gradient or an asymmetry that the structure's symmetry forbids. Where it makes a site's atoms differ, the largest is given. An NQR line leaves out the hyperfine field of that order, which would split it.", "The remaining notes are on the crystal's structure and ground state.", "r²SCAN puts the magnetic metals Cr, Fe and Co too low in energy beside many of their compounds, so one that has been made can seem unstable, most of all where that element is among its competing phases.", "r²SCAN can give a metal moments that are too large, or that the real one lacks, and can choose the wrong order."], "caution": "Some of these results are doubtful; see the notes after them.", "values": {"sites": {"Cr": {"Vzz_1e21_V_per_m2": -0.64, "asymmetry": 0.57, "isotope": "53Cr", "quadrupole_coupling_size_MHz": 2.33, "highest_NQR_line_MHz": 1.23}, "Co1": {"Vzz_1e21_V_per_m2": 1.93, "asymmetry": 0.66, "Vzz_axis": "towards a neighbouring Cr", "isotope": "59Co", "quadrupole_coupling_size_MHz": 19.6, "highest_NQR_line_MHz": 4.0}, "Co2": {"Vzz_1e21_V_per_m2": -1.09, "asymmetry": 0.87, "Vzz_axis": "at 48° to its shortest bond (to Co)", "isotope": "59Co", "quadrupole_coupling_size_MHz": 11.1, "highest_NQR_line_MHz": 2.18}, "Co3": {"Vzz_1e21_V_per_m2": 0.51, "asymmetry": 0.88, "Vzz_axis": "along its bonds to Co and Cr", "isotope": "59Co", "quadrupole_coupling_size_MHz": 5.16, "highest_NQR_line_MHz": 1.01}}}, "structure": {"cell": {"a": 7.982, "b": 3.522, "c": 5.015, "beta": 109.11}, "sites": [["Cr", "2a", 0, 0, 0], ["Co", "2c", 0, 0, 0.5], ["Co", "4i", 0.3306, 0, 0.6603], ["Co", "4i", 0.3344, 0, 0.1735]], "relaxed_in": "r²SCAN", "starting_structure": "a calculated one from the Alexandria database"}, "ground_state": {"method": "r²SCAN", "program": "dft", "energy_above_hull_meV_per_atom": 147, "magnetic_order": "ferrimagnetic"}, "notes_on_the_results": {"notes": ["By Löwdin's projections, Co1's d orbitals hold 7.77 electrons, and dxy + dx²−y² − (dxz + dyz)/2 − dz² is −0.01, with z along the axis of Vzz; Co2's d orbitals hold 7.77 electrons, and dxy + dx²−y² − (dxz + dyz)/2 − dz² is +0.01, with z along the axis of Vzz; Co3's d orbitals hold 7.77 electrons, and dxy + dx²−y² − (dxz + dyz)/2 − dz² is 0.00, with z along the axis of Vzz. These counts move charge from anions to cations, so they compare only between sites with like neighbours, and to about 0.03 electron. A positive imbalance makes Vzz more positive, but uneven p orbitals, which aren't counted, often outweigh it.", "At Cr, a coarser mesh of k-points may change the gradient by up to a quarter, or by 0.04 × 10²¹ V/m² where it is small.", "Where the asymmetry is near 1, Vzz's sign and axis say little."]}, "run_times": {"this_property": ["r²SCAN single point with electric field gradients, 2 runs (6 atoms, spin-polarised): 2.3 min (5,808 k-points) and 3.2 min (3,159 k-points) on 16 vCPUs.", "r²SCAN single point (6 atoms, 1,470 k-points, spin-polarised): 56 s on 16 vCPUs (AMD EPYC).", "Together these used 1.7 vCPU-hours."]}}